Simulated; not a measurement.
{"property": "binding of a point defect to a dislocation", "host": "ZnS", "host_structure": "zinc-blende", "dislocation": "30° Shockley partial", "burgers_vector": "1/6⟨112⟩, 2.20 Å long", "line": "⟨110⟩", "glide_plane": "{111}", "core": "S core", "form": "glide set, unreconstructed", "defect": "F in place of S", "series": ["Substitutes for S, and its vacancy, at the 30° Shockley partial (S core) in ZnS, by defect", "F in place of S at the dislocations of ZnS, by dislocation"], "definition": "The defect's energy in the perfect crystal less that at its best place found at the core, each over the same cell without it, so that a positive value means attraction. The defect is defined by the atoms added and removed, and may take any shape. The main value has the Fermi level at the middle of each method's own gap, and on each side the charge that HSE06 makes stable there, among those found. The cores' own bands keep their filling.", "cell": "A periodic cell of 576 atoms, 15.2 Å long along the line, has two straight dislocations of opposite sign, joined by a ribbon of intrinsic stacking fault. Each lies 18 Å from the nearest other, and the cell was strained to cancel its mean stress, except along the line. The two cores are chemically unlike, and can carry opposite charges, which shifts each one's electrostatic potential. One dislocation takes the defect.", "method": "Plane-wave PAW DFT in our DFT code, at 0 K, with no vibrations or spin–orbit coupling. Every run has a cutoff of 330 eV (the middle of its fade, and below the program's default for many elements) and Gaussian smearing of 0.01 eV. r²SCAN relaxed the structures, at its own lattice. The values in HSE06 and a dielectric-dependent r²SCAN hybrid (18.4% exact exchange, which is 1/ε∞ in r²SCAN) are single points on those. Each supercell's energy follows our DFT code's search for lower electronic states, magnetic ones included. The reference is a perfect supercell of 576 atoms with the same length along the line. Forces are under 0.02 eV/Å, at the k-point (¼, ¼, ¼). Charged cells have Kumagai and Oba's correction, with r²SCAN's static permittivity (a mean of 8.5), and the two cells are aligned by the potential at the atoms farthest from the cores. A charge counts only where our own test finds its carriers bound to the defect, and not spread through the cell or along a core. A carrier that only a hybrid's own relaxation would trap is missed.", "search": "At the core the learned potential PET-MAD made 55 relaxations, from unlike sites and from random leaps. At each charge of the main search another learned potential relaxed 35 starts. DFT relaxed 28 structures: the lowest of those and some sites picked for their strain or bonding, and at other charges its own lowest, and some for their likeness to the crystal's best. The perfect crystal was searched likewise, with 21 in DFT.", "known_errors": "This kind of calculation missed its small check against measurements. In Si, r²SCAN binds neutral O 44% and neutral B 90% more strongly than measured, and neutral Au 53% more weakly, though measurements average over sites. A weaker check of sites, mostly against images of nitride alloys, passed with 9 of 10: in eight cases in GaN, AlN and diamond (four from one experiment) r²SCAN puts the solute on the observed side of the core, as its size alone would, and in GaN it picks the dislocation that gathers more Al, but not the one that gathers more Mg. Binding energies in other hosts, and the charge levels, are unchecked. In 15 repeats, a cell with 1.8 times the atoms changed r²SCAN's binding by 0.025 eV (3%) on average, and by up to 0.08 eV (20%) for a charged dopant in GaAs. In 5, a longer line changed it by 0.016 eV (1%) on average. In 29 random cases, two searches from different seeds, one twice as wide and neither with exchanges of atoms, gave main values within 0.05 eV in 25. For a vacancy and an interstitial in SiC they differed by 0.6 and 0.7 eV (19 and 66%). In 6 cases the energy at some charge differed by over 0.1 eV, so the other charges and the levels are less sure. On 67 bindings in 14 semiconductors, r²SCAN in VASP differed by 0.024 eV (2%) on average, and at most by 0.18 eV (43%), for Cu in InP. That leaves out five in which VASP ended in another spin state, and those in which it gave no value. In 58 tests of r²SCAN, PBEsol and RPBE on small cells, these settings gave forces within 0.5% of those at 600 eV with the default cores.", "doubts": ["A charged defect's binding here includes the electrostatic potential of a charged line, which depends on the distance to the other core, and in a real crystal on its screening.", "Some of these results are doubtful; see the notes after them."], "charge": {"at_the_core": 1, "in_the_perfect_crystal": 1}, "binding_energy_eV": {"r²SCAN": 1.89, "HSE06": 1.91, "dielectric-dependent r²SCAN hybrid": 1.97}, "agreement": "All find attraction. They span 0.08 eV, or 4% of their mean size.", "by_charge": {"+3": {"r²SCAN at the core": "3 Zn at 2.12–2.17 Å, 0.0 μB, but not stable while the clean core is neutral, so the core itself may hold these carriers", "r²SCAN in the perfect crystal": "not calculated"}, "+2": {"r²SCAN at the core": "3 Zn at 2.11–2.17 Å, 1.0 μB, but not stable while the clean core is neutral, so the core itself may hold these carriers", "r²SCAN in the perfect crystal": "not calculated"}, "+1": {"r²SCAN at the core": "3 Zn at 2.08–2.18 Å, 0.0 μB", "r²SCAN in the perfect crystal": "2 Zn at 2.05–2.06 Å, 0.0 μB", "binding_eV": {"r²SCAN": 1.89, "HSE06": 1.91}}, "0": {"r²SCAN at the core": "changes the other dislocation's bonds, probably by passing carriers to it", "r²SCAN in the perfect crystal": "2 Zn at 2.03 Å, 1.0 μB"}, "−1": {"r²SCAN at the core": "changes the other dislocation's bonds, probably by passing carriers to it", "r²SCAN in the perfect crystal": "2 Zn at 1.95 Å, 0.0 μB"}, "−3": {"r²SCAN at the core": "not calculated", "r²SCAN in the perfect crystal": "leaves electrons in a band"}}, "charge_levels": {"about": "Transitions between the charges that count, in eV above the perfect crystal's valence edge, so with no shallow, hydrogen-like ones. HSE06 has only the charges that r²SCAN makes stable, or nearly so, in or near its gap, at the core or in the crystal. The core's are given only within the window in which the clean core stays neutral, as judged by the clean array's bands and by opening or forming a bond to trap two carriers, with like trials of one.", "r²SCAN": {"crystal's_gap": 2.71, "in_the_perfect_crystal": {"+1/−1": 2.08}, "window": [0.99, 2.47], "at_the_core": "none found", "binding_eV_with_the_Fermi_level_at_the_window's_ends": [1.89, 1.11]}, "HSE06": {"crystal's_gap": 3.38, "in_the_perfect_crystal": {"+1/−1": 2.64}, "window": [1.42, 3.14], "at_the_core": "none found", "binding_eV_with_the_Fermi_level_at_the_window's_ends": [1.91, 0.91]}}, "by_place": {"about": "r²SCAN's binding at each unlike place that it relaxed, with the charge +1 there and in the perfect crystal.", "columns": ["x from the core's middle (Å)", "y", "the clean site's volume (% over the crystal's)", "nearest atoms", "binding (eV)"], "rows": [[0.4, -0.4, 10.1, "3 Zn at 2.08–2.18 Å", 1.89], [3.7, -0.4, -1.2, "3 Zn at 2.08–2.20 Å", 1.88], [1.8, -3.5, -2.3, "3 Zn at 2.09–2.23 Å", 0.99], [-9.2, -9.6, 0.1, "3 Zn at 2.19–2.21 Å", 0.03, "between the dislocations"]]}, "structures_in_r²SCAN": {"about": "Of the main states. Atoms are given in Å from the guest, with z along the line, and at the core y normal to {111}. The crystal's nearest neighbours are 2.33 Å apart. A Löwdin charge depends on its basis, and suits only a comparison of the two places.", "clean_core": {"period_ang": 3.81, "in_7.62_ang_of_line": {"rings_of_3_4_5_or_7_atoms": {}, "atoms_without_their_four_usual_neighbours": {"S bonded to 3 Zn": 2}}, "shortest_and_longest_bonds_ang": {"Zn–S": [2.24, 2.51]}, "least_and_greatest_bond_angle_deg": [86, 135]}, "at_the_core": {"ang_from_the_core's_middle": 0.6, "side": "level with its middle", "clean_site's_Voronoi_volume_percent_over_the_crystal's": 10.1, "clean_site's_neighbours": {"Zn": 3}, "electron's_potential_energy_at_the_clean_site_over_the_far_atoms'_eV": 1.51, "nearest_atoms": "3 Zn at 2.08–2.18 Å", "ang_off_its_site": 0.51, "host_atoms_that_moved_over_0.3_bonds": 1, "Lowdin_charge_e": -0.73, "moment_added_to_the_cell_muB": 0.0, "charge_correction_eV": 0.1, "atoms": ["F 0.00 0.00 0.00", "Zn 0.02 -2.08 0.07", "Zn 1.85 0.90 -0.49", "Zn -1.89 0.93 0.56", "S -0.12 0.14 3.31", "S 3.03 0.23 1.45", "S -3.06 0.28 -1.41", "S 0.04 0.17 -3.40", "S -2.17 -2.81 0.29", "S 1.09 -2.87 -1.83", "S 1.09 -2.90 1.94", "S 1.64 3.23 -0.80", "S -1.68 3.27 0.81", "S 3.14 0.23 -2.30", "S -3.20 0.28 2.37", "Zn 1.94 1.00 3.40", "Zn -2.01 1.07 -3.37", "Zn -3.23 -2.03 -1.62"]}, "in_the_perfect_crystal": {"nearest_atoms": "2 Zn at 2.05–2.06 Å", "ang_off_its_site": 0.43, "host_atoms_that_moved_over_0.3_bonds": 0, "Lowdin_charge_e": -0.75, "moment_added_to_the_cell_muB": 0.0, "charge_correction_eV": 0.1, "atoms": ["F 0.00 0.00 0.00", "Zn -0.92 0.93 1.58", "Zn 0.13 -2.04 -0.24", "Zn 2.75 1.15 -0.29", "Zn -1.14 1.15 -2.54", "S 0.18 0.23 3.49", "S 1.27 -2.84 1.61", "S -3.12 0.23 1.58", "S -2.04 -2.84 -0.30", "S -0.91 3.27 1.55", "S 1.24 -2.79 -2.15", "S 3.48 0.23 1.63", "S -3.16 0.23 -2.21", "Zn 0.17 -2.11 3.54", "Zn -3.16 -2.11 1.61", "S 2.36 3.37 -0.31", "S 3.46 0.24 -2.23", "S -0.92 3.38 -2.21", "S 0.19 0.24 -4.13"]}}, "notes_on_the_results": {"doubts": ["With the guest replaced by S again, the dislocation relaxed up to 0.11 eV below the clean cell in r²SCAN. In every method such a fall is taken off the binding of each state whose core has changed in that way, which the main one's hasn't. A state that is only about halfway there is unsure by the whole fall, and a level includes any difference between its two charges' falls."]}, "run_times": ["r²SCAN relaxation of the host alone in the dipole's cell, with a search for lower electronic states, in our DFT code (576 atoms): 43 s on one H100.", "a search of a defect's sites and shapes, with the learned potential PET-MAD, 2 runs (576 atoms): 254 to 396 s each on 16 vCPUs (AMD EPYC 9755).", "r²SCAN relaxation of the defect in the dipole's cell, with a search for lower electronic states, in our DFT code, 28 runs (576 atoms): 41 to 321 s each on one H100.", "relaxations with a learned potential, and not DFT, 9 runs (576 atoms): 4 to 16 s each on one shared H100.", "r²SCAN relaxation of the host after the guest has left, in the dipole's cell, with a search for lower electronic states, in our DFT code, 10 runs (576 atoms): 43 to 62 s each on one H100.", "HSE06 single point of the defect in the dipole's cell, with a search for lower electronic states, in our DFT code, 7 runs (576 atoms): 93 to 99 s each on one H100.", "HSE06 single point of the host alone in the dipole's cell, with a search for lower electronic states, in our DFT code (576 atoms): 93 s on one H100.", "HSE06 single point of the host after the guest has left, in the dipole's cell, with a search for lower electronic states, in our DFT code (576 atoms): 89 s on one H100.", "r²SCAN relaxation of carriers that the clean core traps, in the dipole's cell, with a search for lower electronic states, in our DFT code, 7 runs (576 atoms): 48 to 412 s each on one H100.", "HSE06 single point of carriers that the clean core traps, in the dipole's cell, with a search for lower electronic states, in our DFT code, 3 runs (576 atoms): 89 to 92 s each on one H100.", "dielectric-dependent r²SCAN hybrid single point of the defect in the dipole's cell, with a search for lower electronic states, in our DFT code, 2 runs (576 atoms): 131 to 136 s each on one H100.", "dielectric-dependent r²SCAN hybrid single point of the host alone in the dipole's cell, with a search for lower electronic states, in our DFT code (576 atoms): 127 s on one H100.", "dielectric-dependent r²SCAN hybrid single point of the host after the guest has left, in the dipole's cell, with a search for lower electronic states, in our DFT code (576 atoms): 122 s on one H100.", "r²SCAN relaxation of the host alone in the perfect supercell, with a search for lower electronic states, in our DFT code (576 atoms): 36 s on one H100.", "r²SCAN relaxation of the defect in the perfect supercell, with a search for lower electronic states, in our DFT code, 21 runs (576 atoms): 39 to 116 s each on one H100.", "HSE06 single point of the defect in the perfect supercell, with a search for lower electronic states, in our DFT code, 2 runs (576 atoms): 95 to 98 s each on one H100.", "HSE06 single point of the host alone in the perfect supercell, with a search for lower electronic states, in our DFT code (576 atoms): 92 s on one H100.", "dielectric-dependent r²SCAN hybrid single point of the defect in the perfect supercell, with a search for lower electronic states, in our DFT code (576 atoms): 125 s on one H100.", "dielectric-dependent r²SCAN hybrid single point of the host alone in the perfect supercell, with a search for lower electronic states, in our DFT code (576 atoms): 130 s on one H100."]}